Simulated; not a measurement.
{"series": "Capture at the (+2/+1) level of Mn_Ga in wurtzite GaN, alone and with a neighbouring defect", "what_changes": "the neighbour", "about": "These values are gathered from the members' own records, and the series may have further members that aren't given here. A pair of members is compared in the methods that have both. The methods disagree on it if two put it in opposite orders, each by more than any stated margin, and it's otherwise too close to tell if one is within that margin. Signs are counted likewise. A percentage is null where the mean size is within the margin. Agreement between methods doesn't show that they're right.", "quantities": [{"quantity": "the level above the valence band, in eV", "methods_and_checks": ["DFT, in supercells of 120 to 224 sites, with the screened hybrid HSE06, r²SCAN with 1/ε∞ of exact exchange (DD-r²SCAN), the middle-range hybrid HISS and plain r²SCAN. Each has its own band edges and its own curves, along the line between the two charges' minima. A small v is a vacancy. HSE06's levels passed their lab check, missing 55 measured ones, mostly in Si, Ge and GaN, by 0.13 eV on average (10% of the gap), while HISS's and r²SCAN's failed it. HSE06's differences within a host missed by 0.14 eV, nearly their own mean size, its only three in oxides were about 0.4 eV too shallow, and no gate oxide or silicon nitride was checked."], "members": [{"member": "Mn_Ga", "HSE06": 0.46, "DD-r²SCAN": 0.59, "HISS": 0.43, "r²SCAN": 0.39}, {"member": "Mn_Ga–v_Ga", "note": "Its own record has further notes. It's outside the gap in r²SCAN.", "HSE06": 0.55, "DD-r²SCAN": 0.86, "HISS": 1.04, "r²SCAN": 0.0}, {"member": "Mn_Ga–v_N", "note": "Its own record has further notes."}, {"member": "Mn_Ga–H_i", "note": "Its own record has further notes.", "HSE06": 0.25, "DD-r²SCAN": 0.36, "HISS": 0.24, "r²SCAN": 0.15}, {"member": "Mn_Ga–Li_i", "note": "Its own record has further notes.", "HSE06": 0.51, "DD-r²SCAN": 0.67, "HISS": 0.5, "r²SCAN": 0.45}, {"member": "Mn_Ga–Be_i", "note": "Its own record has further notes.", "HISS": 0.82, "r²SCAN": 0.59}, {"member": "B_Ga–Mn_Ga", "note": "Its own record has further notes.", "HSE06": 0.67, "DD-r²SCAN": 0.88, "HISS": 0.81, "r²SCAN": 0.56}, {"member": "Mn_Ga–O_N", "note": "Its own record has further notes.", "HSE06": 0.27, "DD-r²SCAN": 0.42, "HISS": 0.28, "r²SCAN": 0.18}, {"member": "F_N–Mn_Ga", "DD-r²SCAN": 0.86, "r²SCAN": 0.55}, {"member": "Al_Ga–Mn_Ga", "note": "Its own record has further notes.", "HSE06": 0.39, "DD-r²SCAN": 0.52, "HISS": 0.37}, {"member": "Mn_Ga–Si_Ga", "note": "Its own record has further notes.", "HSE06": 0.41, "DD-r²SCAN": 0.57, "HISS": 0.41, "r²SCAN": 0.33}, {"member": "Mn_Ga–P_N", "HSE06": 0.45, "DD-r²SCAN": 0.57, "HISS": 0.44, "r²SCAN": 0.38}, {"member": "Mn_Ga–S_N", "note": "Its own record has further notes.", "HSE06": 0.31, "r²SCAN": 0.25}, {"member": "Mn_Ga–Sc_Ga", "HSE06": 0.46, "DD-r²SCAN": 0.59, "HISS": 0.43, "r²SCAN": 0.39}, {"member": "Mn_Ga–Ga_i", "note": "Its own record has further notes. In Mn_Ga–Ga_i(+2), Mn has left its site. In Mn_Ga–Ga_i(+1), Mn has left its site.", "HSE06": 2.64, "DD-r²SCAN": 2.89, "HISS": 3.08, "r²SCAN": 1.81}, {"member": "Ge_Ga–Mn_Ga", "note": "Its own record has further notes.", "HSE06": 0.45, "DD-r²SCAN": 0.6, "HISS": 0.44, "r²SCAN": 0.38}, {"member": "As_N–Mn_Ga", "HSE06": 0.46, "HISS": 0.46, "r²SCAN": 0.39}, {"member": "In_Ga–Mn_Ga", "HSE06": 0.43, "DD-r²SCAN": 0.57, "HISS": 0.41, "r²SCAN": 0.37}, {"member": "Mn_Ga–Sn_Ga", "note": "Its own record has further notes.", "HSE06": 0.44, "DD-r²SCAN": 0.6, "HISS": 0.44, "r²SCAN": 0.37}]}, {"quantity": "the mean of the two charges' relaxation energies, in eV", "methods_and_checks": ["DFT, in supercells of 120 to 224 sites, with the screened hybrid HSE06, r²SCAN with 1/ε∞ of exact exchange (DD-r²SCAN), the middle-range hybrid HISS and plain r²SCAN. Each has its own band edges and its own curves, along the line between the two charges' minima. A small v is a vacancy. These missed their lab check: 20 in HSE06, mostly in GaN, were too large by 0.17 eV on average (53% of their mean), as an offset and not a factor, though changes within a host were good to 28%."], "members": [{"member": "Mn_Ga", "HSE06": 0.7, "HISS": 0.73, "r²SCAN": 0.62}, {"member": "Mn_Ga–v_Ga", "note": "Its own record has further notes. In r²SCAN Mn_Ga–v_Ga(+1) changes its electronic state on the way to the conduction band, probably as its remaining hole hops to the carrier's atom.", "DD-r²SCAN": 0.67, "HISS": 0.75, "r²SCAN": 0.45}, {"member": "Mn_Ga–v_N", "note": "Its own record has further notes."}, {"member": "Mn_Ga–H_i", "note": "Its own record has further notes. r²SCAN's rests on an extended curve.", "HSE06": 0.7, "DD-r²SCAN": 0.66, "HISS": 0.75, "r²SCAN": 0.59}, {"member": "Mn_Ga–Li_i", "note": "Its own record has further notes.", "HSE06": 0.65, "DD-r²SCAN": 0.64, "HISS": 0.66, "r²SCAN": 0.59}, {"member": "Mn_Ga–Be_i", "note": "Its own record has further notes.", "HSE06": 0.67, "DD-r²SCAN": 0.66, "HISS": 0.74, "r²SCAN": 0.59}, {"member": "B_Ga–Mn_Ga", "note": "Its own record has further notes.", "HSE06": 0.98, "DD-r²SCAN": 0.98, "HISS": 1.0, "r²SCAN": 0.9}, {"member": "Mn_Ga–O_N", "note": "Its own record has further notes.", "DD-r²SCAN": 0.66, "r²SCAN": 0.62}, {"member": "F_N–Mn_Ga", "HSE06": 0.74, "DD-r²SCAN": 0.73, "HISS": 0.81, "r²SCAN": 0.65}, {"member": "Al_Ga–Mn_Ga", "note": "Its own record has further notes.", "DD-r²SCAN": 0.7, "HISS": 0.73}, {"member": "Mn_Ga–Si_Ga", "note": "Its own record has further notes.", "HSE06": 0.66, "DD-r²SCAN": 0.65, "HISS": 0.67, "r²SCAN": 0.61}, {"member": "Mn_Ga–P_N", "HSE06": 0.65, "r²SCAN": 0.56}, {"member": "Mn_Ga–S_N", "note": "Its own record has further notes.", "HSE06": 0.57, "DD-r²SCAN": 0.56, "HISS": 0.56, "r²SCAN": 0.52}, {"member": "Mn_Ga–Sc_Ga", "HSE06": 0.7, "HISS": 0.74, "r²SCAN": 0.6}, {"member": "Mn_Ga–Ga_i", "note": "Its own record has further notes. In Mn_Ga–Ga_i(+2), Mn has left its site. In Mn_Ga–Ga_i(+1), Mn has left its site. HSE06's, DD-r²SCAN's and r²SCAN's rest on an extended curve.", "HISS": 1.49}, {"member": "Ge_Ga–Mn_Ga", "note": "Its own record has further notes.", "HSE06": 0.66, "DD-r²SCAN": 0.64, "HISS": 0.67, "r²SCAN": 0.59}, {"member": "As_N–Mn_Ga", "HSE06": 0.62, "DD-r²SCAN": 0.59, "HISS": 0.65, "r²SCAN": 0.55}, {"member": "In_Ga–Mn_Ga", "HSE06": 0.7, "HISS": 0.73, "r²SCAN": 0.61}, {"member": "Mn_Ga–Sn_Ga", "note": "Its own record has further notes.", "HSE06": 0.65, "DD-r²SCAN": 0.64, "HISS": 0.67}]}, {"quantity": "the classical barrier to capturing an electron, in eV, where the level is in the gap and the curves give one under 2.5", "methods_and_checks": ["DFT, in supercells of 120 to 224 sites, with the screened hybrid HSE06, r²SCAN with 1/ε∞ of exact exchange (DD-r²SCAN), the middle-range hybrid HISS and plain r²SCAN. Each has its own band edges and its own curves, along the line between the two charges' minima. A small v is a vacancy. These missed their lab check: half of 16 in HSE06 were 0.12 to 2.3 eV where the measured activation energy is under 0.09, so a high one doesn't show that the real capture is slow."], "members": [{"member": "Mn_Ga", "note": "HSE06's, DD-r²SCAN's and r²SCAN's rest on an extended curve."}, {"member": "Mn_Ga–v_Ga", "note": "Its own record has further notes. HSE06's is 1.6 to over 2.5, by where the extension begins. DD-r²SCAN's and HISS's rest on an extended curve. In HSE06 the range of the electron's barrier includes an extension from a point at which two orbitals seem to mix, which tends to be too high."}, {"member": "Mn_Ga–v_N", "note": "Its own record has further notes. HSE06's, DD-r²SCAN's and HISS's rest on an extended curve."}, {"member": "Mn_Ga–H_i", "note": "Its own record has further notes. HSE06's, DD-r²SCAN's and r²SCAN's rest on an extended curve."}, {"member": "Mn_Ga–Li_i", "note": "Its own record has further notes. HSE06's, DD-r²SCAN's and r²SCAN's rest on an extended curve."}, {"member": "Mn_Ga–Be_i", "note": "Its own record has further notes."}, {"member": "B_Ga–Mn_Ga", "note": "Its own record has further notes. HSE06's, DD-r²SCAN's, HISS's and r²SCAN's rest on an extended curve."}, {"member": "Mn_Ga–O_N", "note": "Its own record has further notes. HSE06's, DD-r²SCAN's and r²SCAN's rest on an extended curve."}, {"member": "F_N–Mn_Ga", "note": "HSE06's and r²SCAN's rest on an extended curve."}, {"member": "Al_Ga–Mn_Ga", "note": "Its own record has further notes. HSE06's, DD-r²SCAN's and r²SCAN's rest on an extended curve."}, {"member": "Mn_Ga–Si_Ga", "note": "Its own record has further notes. HSE06's, DD-r²SCAN's and r²SCAN's rest on an extended curve."}, {"member": "Mn_Ga–P_N", "note": "HSE06's, DD-r²SCAN's and r²SCAN's rest on an extended curve."}, {"member": "Mn_Ga–S_N", "note": "Its own record has further notes. HSE06's and r²SCAN's rest on an extended curve."}, {"member": "Mn_Ga–Sc_Ga", "note": "HSE06's, DD-r²SCAN's and r²SCAN's rest on an extended curve."}, {"member": "Mn_Ga–Ga_i", "note": "Its own record has further notes. In Mn_Ga–Ga_i(+2), Mn has left its site. In Mn_Ga–Ga_i(+1), Mn has left its site. HSE06's is 0.2 to 0.3, by where the extension begins."}, {"member": "Ge_Ga–Mn_Ga", "note": "Its own record has further notes. HSE06's, DD-r²SCAN's and r²SCAN's rest on an extended curve."}, {"member": "As_N–Mn_Ga", "note": "HSE06's, DD-r²SCAN's and r²SCAN's rest on an extended curve."}, {"member": "In_Ga–Mn_Ga", "note": "HSE06's, DD-r²SCAN's and r²SCAN's rest on an extended curve."}, {"member": "Mn_Ga–Sn_Ga", "note": "Its own record has further notes. HSE06's, DD-r²SCAN's and r²SCAN's rest on an extended curve."}]}, {"quantity": "the classical barrier to capturing a hole, in eV, where the level is in the gap and the curves give one under 2.5", "methods_and_checks": ["DFT, in supercells of 120 to 224 sites, with the screened hybrid HSE06, r²SCAN with 1/ε∞ of exact exchange (DD-r²SCAN), the middle-range hybrid HISS and plain r²SCAN. Each has its own band edges and its own curves, along the line between the two charges' minima. A small v is a vacancy. These missed their lab check: half of 16 in HSE06 were 0.12 to 2.3 eV where the measured activation energy is under 0.09, so a high one doesn't show that the real capture is slow."], "members": [{"member": "Mn_Ga", "HSE06": 0.02, "DD-r²SCAN": 0.0, "HISS": 0.02, "r²SCAN": 0.02}, {"member": "Mn_Ga–v_Ga", "note": "Its own record has further notes.", "HSE06": 0.0, "DD-r²SCAN": 0.01, "HISS": 0.03}, {"member": "Mn_Ga–v_N", "note": "Its own record has further notes. DD-r²SCAN's rests on an extended curve.", "HSE06": 0.0, "DD-r²SCAN": 0.01, "HISS": 0.0}, {"member": "Mn_Ga–H_i", "note": "Its own record has further notes.", "HSE06": 0.07, "DD-r²SCAN": 0.03, "HISS": 0.08, "r²SCAN": 0.08}, {"member": "Mn_Ga–Li_i", "note": "Its own record has further notes.", "HSE06": 0.0, "DD-r²SCAN": 0.01, "HISS": 0.0, "r²SCAN": 0.01}, {"member": "Mn_Ga–Be_i", "note": "Its own record has further notes. HSE06's and r²SCAN's rest on an extended curve.", "HSE06": 0.01, "DD-r²SCAN": 0.05, "HISS": 0.01, "r²SCAN": 0.0}, {"member": "B_Ga–Mn_Ga", "note": "Its own record has further notes.", "DD-r²SCAN": 0.04}, {"member": "Mn_Ga–O_N", "note": "Its own record has further notes.", "HSE06": 0.06, "DD-r²SCAN": 0.01, "HISS": 0.05, "r²SCAN": 0.08}, {"member": "F_N–Mn_Ga", "note": "DD-r²SCAN's and HISS's rest on an extended curve.", "HSE06": 0.0, "DD-r²SCAN": 0.02, "HISS": 0.0, "r²SCAN": 0.0}, {"member": "Al_Ga–Mn_Ga", "note": "Its own record has further notes.", "HSE06": 0.03, "DD-r²SCAN": 0.01, "HISS": 0.04, "r²SCAN": 0.03}, {"member": "Mn_Ga–Si_Ga", "note": "Its own record has further notes.", "HSE06": 0.02, "DD-r²SCAN": 0.0, "HISS": 0.02, "r²SCAN": 0.03}, {"member": "Mn_Ga–P_N", "HSE06": 0.01, "DD-r²SCAN": 0.0, "HISS": 0.01, "r²SCAN": 0.01}, {"member": "Mn_Ga–S_N", "note": "Its own record has further notes.", "HSE06": 0.03, "DD-r²SCAN": 0.0, "HISS": 0.03, "r²SCAN": 0.03}, {"member": "Mn_Ga–Sc_Ga", "HSE06": 0.02, "DD-r²SCAN": 0.0, "HISS": 0.02, "r²SCAN": 0.01}, {"member": "Mn_Ga–Ga_i", "note": "Its own record has further notes. In Mn_Ga–Ga_i(+2), Mn has left its site. In Mn_Ga–Ga_i(+1), Mn has left its site.", "r²SCAN": 0.03}, {"member": "Ge_Ga–Mn_Ga", "note": "Its own record has further notes. DD-r²SCAN's rests on an extended curve.", "HSE06": 0.01, "DD-r²SCAN": 0.0, "HISS": 0.01, "r²SCAN": 0.02}, {"member": "As_N–Mn_Ga", "HSE06": 0.0, "DD-r²SCAN": 0.01, "HISS": 0.0, "r²SCAN": 0.01}, {"member": "In_Ga–Mn_Ga", "HSE06": 0.02, "DD-r²SCAN": 0.0, "HISS": 0.03, "r²SCAN": 0.02}, {"member": "Mn_Ga–Sn_Ga", "note": "Its own record has further notes. DD-r²SCAN's rests on an extended curve.", "HSE06": 0.01, "DD-r²SCAN": 0.0, "HISS": 0.01, "r²SCAN": 0.02}]}]}